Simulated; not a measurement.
{"formula": "Cs2Fe2P3O8F7", "space_group": "Aea2", "property": "orbital make-up of the electronic states", "method": {"name": "r²SCAN+U (U = 2.5 eV on Fe), with Löwdin's projections of the states", "program": "our DFT code", "known_error": "In our tests on eleven compounds of Cr to Ni, VASP's U, which acts on other orbitals than our DFT code's, gave the d states 1 to 9 points more of the valence edge, in one made the lowest empty state another band's, and moved the d states' centre up by up to 0.4 eV and the anion's p down by up to 0.6 in the five where those were compared, while another choice of orbitals often changes a share by 10 to 60% of itself."}, "notes": ["Our DFT code projects the states on free atoms' orbitals, made orthogonal by Löwdin's method, and our own script averages over energy, so counts and shares are approximate.", "A shell's centre is the mean energy of the middle 80% of its filled states, over all its element's atoms, and its marks are the means around their 10% and 90% points. Its count includes its share of the bonds, so a formally empty shell has one too.", "What a shell has below the lowest energy that is counted, as in the 2s bands of N, O and F, is left out, so its count can be short.", "Energies are from the valence-band top, and states are counted down to −12 eV, or −17 for Cs 5p. A shell may have gaps between its marks, so its centre is a mean and needn't be a level. Weight in a distant band can pull a mark far out, and the centre too.", "The U lowers the filled states of the shell that it acts on and raises the empty ones, so these figures depend on its size.", "The shares of the highest filled and the lowest empty state are means over any states that are degenerate with them. Those within 0.3 eV can differ, since a flatter band nearby can outweigh that state.", "The rest of the states lies in shells that aren't named, such as most elements' outer s, or in no orbital, as between the atoms. Most metals' empty p shells aren't projected on, so their neighbours' counts and shares take in part of that weight.", "The empty d shell of Cs isn't projected on, so the other atoms' shares take in part of that weight.", "These states are calculated without spin–orbit coupling, which would split Cs 5p.", "The remaining notes are on the crystal's structure and ground state.", "In our tests on oxides, the gap in r²SCAN with a U missed measured ones by 0.5 eV on average, and was about as often too wide as too narrow.", "r²SCAN+U can choose the wrong magnetic order, or give one to a crystal that really has none."], "values": {"filled_shells": {"Cs 5p": {"electrons_per_atom": 6.0, "centre_eV": -5.9, "lower_mark_eV": -6.3, "upper_mark_eV": -5.1}, "Fe 3d": {"electrons_per_atom": 5.5, "centre_eV": -5.64, "lower_mark_eV": -7.3, "upper_mark_eV": -1.8}, "P 3p": {"electrons_per_atom": 1.0, "centre_eV": -5.33, "lower_mark_eV": -7.8, "upper_mark_eV": -2.1}, "O 2p": {"electrons_per_atom": 5.1, "centre_eV": -2.77, "lower_mark_eV": -6.5, "upper_mark_eV": -0.7}, "F 2p": {"electrons_per_atom": 5.6, "centre_eV": -4.11, "lower_mark_eV": -7.6, "upper_mark_eV": -1.6}}, "shares_within_0.3_eV_of_the_valence_band_top_percent": {"O 2p": 92, "Fe 3d": 3, "F 2p": 3, "the rest": 1}, "shares_within_0.3_eV_of_the_conduction_band_bottom_percent": {"Fe 3d": 91, "O 2p": 4, "F 2p": 3, "P 3p": 1, "the rest": 1}, "shares_of_the_highest_filled_state_percent": {"O 2p": 93, "F 2p": 3, "Fe 3d": 3, "the rest": 1}, "shares_of_the_lowest_empty_state_percent": {"Fe 3d": 92, "O 2p": 5, "F 2p": 1, "P 3p": 1, "the rest": 1}}, "structure": {"cell": {"a": 11.786, "b": 8.37, "c": 14.15}, "sites": [["Cs", "8b", 0.161, 0.1309, 0], ["Fe", "8b", 0.0653, 0.2856, 0.3115], ["P", "4a", 0, 0, 0.626], ["P", "8b", 0.1704, 0.421, 0.7686], ["O", "8b", 0.0191, 0.3468, 0.1755], ["O", "8b", 0.0892, 0.3146, 0.822], ["O", "8b", 0.1316, 0.0918, 0.2559], ["O", "8b", 0.2098, 0.4103, 0.3049], ["F", "4a", 0, 0, 0.8483], ["F", "8b", 0.0907, 0.2601, 0.441], ["F", "8b", 0.0994, 0.0178, 0.5551], ["F", "8b", 0.1758, 0.356, 0.6637]], "relaxed_in": "r²SCAN+U (U = 2.5 eV on Fe)", "starting_structure": "a calculated one from the Materials Project"}, "ground_state": {"method": "r²SCAN+U", "program": "our DFT code", "energy_above_hull_meV_per_atom": 10, "magnetic_order": "antiferromagnetic"}, "notes_on_the_results": {"notes": ["The highest energy at which Cs 5p holds most of the states is −5.77 eV, with no empty range between that and the next filled states."]}, "run_times": {"this_property": ["Our DFT code, r²SCAN+U single point with density of states (44 atoms, 48 k-points, 320-point k-mesh for the density of states, spin-polarised): 10 min on 16 vCPUs (AMD EPYC)."]}}